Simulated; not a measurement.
{"formula": "Ca2H3I", "space_group": "P-3m1", "property": "spin–orbit splittings at the band edges", "method": {"name": "r²SCAN with spin–orbit coupling", "program": "dft", "known_error": "In our tests on 11 semiconductors with no atom heavier than tellurium, r²SCAN's split-off energies were typically 5% under the measured ones (in Carrier and Wei, arXiv:cond-mat/0403409), while its gaps are usually too narrow, and its spin splittings have had only one test against measurement (Sakano et al., arXiv:1205.3005)."}, "notes": ["The bands, and so the gap, were made self-consistent with spin–orbit coupling, with no atom moved.", "The crystal has an inversion, which with time reversal keeps every level twofold, so no band's spins are split.", "Coordinates of k are in the reciprocal axes of the conventional cell.", "The remaining notes are on the crystal's structure and ground state.", "The gap in r²SCAN is typically 20 to 30% too narrow, by our tests."], "structure": {"cell": {"a": 3.992, "c": 7.266}, "sites": [["Ca", "2d", "1/3", "2/3", 0.1724], ["H", "1a", 0, 0, 0], ["H", "2d", "1/3", "2/3", 0.8593], ["I", "1b", 0, 0, 0.5]], "relaxed_in": "r²SCAN", "starting_structure": "a calculated one, made by putting other elements into a structure from the Materials Project or the Crystallography Open Database and relaxing it with the learned potential PET-OMat"}, "values": {"r²SCAN_gap_without_the_coupling_eV": 1.97, "r²SCAN_gap_with_the_coupling_eV": 1.97, "valence_top_at": "A", "conduction_bottom_at": "near k = (0.36, 0.26, 0)", "valence_spin_splitting_meV": 0, "valence_spin_splitting_coefficient_α_eV_Å": 0, "conduction_spin_splitting_meV": 0, "conduction_spin_splitting_coefficient_α_eV_Å": 0}, "ground_state": {"method": "r²SCAN", "program": "dft", "energy_above_hull_meV_per_atom": 33, "magnetic_order": "none"}, "notes_on_the_results": {"notes": ["Without the coupling, neither edge is a threefold level that lies clear of the other bands, so no split-off energy is given."]}, "run_times": {"this_property": ["r²SCAN+SOC single point with band energies (6 atoms, 144 k-points, with a search for the band edges over many further k-points): 5 s on 16 vCPUs (Intel Xeon)."]}}